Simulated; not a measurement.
{"formula": "RbEuIrH6", "space_group": "F-43m", "property": "refractive index and optical absorption", "method": {"name": "r²SCAN by independent particles, moved to HSE06's gap, without excitons, local fields, phonons or spin–orbit coupling", "program": "dft", "known_error": "In our test on PbTe, whose gap spin–orbit coupling nearly closes, this method falsely made it a solar cell of 28% efficiency."}, "notes": ["Spin–orbit coupling, which is left out, narrows the band gap by an estimated 0.28 eV, and may move the onsets by as much.", "The onsets share the error of HSE06's gap. In our tests on three rock-salt chalcogenides of divalent europium, HSE06's gap was 1 to 1.5 eV narrower than the measured one, and we have no test on its other compounds.", "The remaining notes are on the crystal's structure and ground state.", "r²SCAN can make the volume of a compound of divalent Eu 5% too small.", "r²SCAN puts europium's filled 4f states too high, so the real gap may be much wider than r²SCAN's.", "With spin–orbit coupling a gap in r²SCAN is usually too narrow, so it needn't be nearer the real one than the gap without.", "r²SCAN can choose the wrong magnetic order, or give one to a crystal that really has none."], "caution": "Some of these results are doubtful; see the notes after them.", "structure": {"cell": {"a": 7.87}, "sites": [["Rb", "4a", 0, 0, 0], ["Eu", "4b", 0.5, 0.5, 0.5], ["Ir", "4c", 0.25, 0.25, 0.25], ["H", "24g", 0.0368, 0.25, 0.25]], "relaxed_in": "r²SCAN", "starting_structure": "a calculated one, made by putting other elements into a structure from the Materials Project or the Crystallography Open Database and relaxing it with the learned potential PET-OMat"}, "values": {"refractive_index_at_long_wavelengths": 1.9, "electronic_permittivity": 3.6, "refractive_index_at_589_nm": 1.96, "abbe_number": null, "onset_of_direct_absorption_at_1_per_μm_eV": 2.75, "onset_above_band_gap_eV": 0.02, "onset_of_direct_absorption_at_10_per_μm_eV": 4.28, "direct_absorption_at_589_nm_per_μm": 0, "efficiency_of_an_ideal_solar_cell_0.5_μm_thick_by_direct_absorption_percent": 7.7}, "ground_state": {"method": "r²SCAN", "program": "dft", "energy_above_hull_meV_per_atom": 10, "magnetic_order": "ferromagnetic"}, "notes_on_the_results": {"notes": ["Spin–orbit coupling takes much of r²SCAN's gap, so this spectrum, which lacks it, may be far from the real one.", "Every transition is moved up by 2.10 eV, which makes the least direct gap 2.74 eV, as in HSE06. That is also its band gap, to within 0.02 eV.", "The transition across r²SCAN's least direct gap, at X, is weak: its Kane energy 2|p|²/m is 0.07 eV, as a mean over polarisations. That is summed over the 6 transitions within about 0.03 eV of the lowest. No transition at that point up to 3.0 eV higher has a mean Kane energy of 1 eV.", "Up to 10 eV, the mean ε₂, smoothed by 0.1 eV, has 5 peaks, of which the lowest in energy and the most prominent are 0.94 at 3.1 eV, 1.0 at 4.9 eV, 5.3 at 7.5 eV and 5.5 at 8.3 eV.", "The index rises by 0.0792 from 656 to 486 nm, for an Abbe number of 12.1, which doesn't count, since the crystal absorbs at or near those wavelengths.", "Sunlight (AM1.5G) offers 3.7 mA/cm² above the band gap of 2.73 eV, of which a film 500 nm thick on a mirror, with no reflection at its front, absorbs 3.5. With only the radiative loss of a perfect absorber with that gap, a film's efficiency would be 7.7%. That is as uncertain as the absorption near the edge.", "The shift exceeds the gap that it corrects, so the strength of the absorption near the edge is uncertain. Where that absorption is strong, the index is uncertain too, even at long wavelengths. In a magnet one shift for all transitions is crude, and those within an ion's own shell, which colour many such crystals, are missing. If p, d or f levels of Ir form a band edge, spin–orbit coupling mixes them, which can brighten a weak or forbidden transition, though not one that parity forbids. r²SCAN misplaces the f levels of Eu, so the transitions from or to them are unreliable."]}, "run_times": {"this_property": ["HSE06 single point (9 atoms, 4×4×4 k-mesh, spin-polarised): 25 s on 16 vCPUs (Intel Xeon).", "r²SCAN single point with independent-particle optics (9 atoms, 8×8×8 k-mesh, 73 bands, k·p interpolation between the k-points, spin-polarised): 57 s on 4 vCPUs (Intel Xeon).", "r²SCAN single point with independent-particle optics (9 atoms, 8×8×8 k-mesh, 1 k-point for the optics, 30 empty bands, spin-polarised): 39 s on 4 vCPUs (Intel Xeon).", "Together these used 13 vCPU-minutes."]}}